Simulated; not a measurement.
{"defect": "interstitial N", "place": "5.6 Å into the amorphous SiO₂ from interface 1, Si₃N₄ under SiO₂", "stack": "SiO₂ on Si₃N₄", "series": ["interstitial N in a stack of SiO₂ on Si₃N₄, by its depth at interface 1, Si₃N₄ under SiO₂"], "model": "The clean cell has 264 atoms and is 11.3 × 11.3 Å in the plane. It repeats 14 Å of amorphous Si₃N₄ and 12 Å of amorphous SiO₂, with no vacuum. The two glasses are one small, fully bonded network, of about 2.8 g/cm³ in the nitride and 2.3 in the oxide. 7% of the nitride's atoms are H, which its band edges and permittivity leave out. The cell is one of 48 networks that were annealed by switching bonds under a model of springs, with 11 H atoms on chosen sorts of site. The learned potential PET-MAD relaxed the lowest, and r²SCAN chose among eight for a low energy, a clean gap and a usual density. The cell was aged until 47 anneals and pushes with PET-MAD proposed nothing that r²SCAN put 0.01 eV lower. r²SCAN then relaxed its atoms and its period. A real interface has many local structures, and this is only one.", "method": "Plane-wave PAW DFT in our DFT code, with waves that fade out about a cutoff of 510 eV and end at 561, the one k-point (¼, ¼, ¼) and 0.01 eV of Gaussian smearing. The meta-GGA r²SCAN and the screened hybrid HSE06 each relaxed all the atoms, at a fixed lattice. The learned potential PET-MAD, which knows no charge, relaxed 76 starts near this site and proposed 32 forms. Rough neutral single points, and then the relaxed states' orbitals, suggested which charges could be stable with the Fermi level between about -1.6 and 5.1 eV on HSE06's scale below. No charge past ±4 was tried, nor past ±2 in a cell that differs from the clean one only by an O atom or an added H. r²SCAN relaxed the likeliest forms, and some that were built by rule, with the charge +3, +2, +1, 0, −1 or −3. In each charge that it held, it also relaxed any new form among the lowest two that another learned potential found from those forms and 32 or more distortions. That search had two rounds, whose starts and forms are counted together, repeats included. The second had more and other distortions, and handed up to twice as many forms to r²SCAN. HSE06 relaxed the lowest of them and further starts, with the charge +1, 0 or −1. Each charge's lowest state was then solved again, in every functional, with a free spin and a search for lower electronic states. A charge counts only if it stays at the defect. Its periodic images are removed by this study's own solution of Komsa and Pasquarello's model, with a Gaussian charge and a fitted dipole between layers of calculated permittivity, lined up at the far atoms. As a check, HSE06 relaxed each state again in a cell of twice the area, without that search. A layer's band edges are calculated apart, in the same functional on a k-mesh, and lined up by the potential at its inner atoms. They are the bulk material's, and lack a thin layer's confinement, though a monolayer's are those of the lone sheet. A crystal's have r²SCAN's shift from spin–orbit coupling, which nothing else has, and a glass's lie in the tails of its bands. No energy has vibrations or temperature.", "known_errors": "Against 10 measured levels of dangling bonds at Si and SiC under SiO₂, HSE06 was 0.58 eV off on average (28% of the gap). That failed our check, as it did no better between like cases than predicting no change. On Si its +1/0 levels were on average 0.31 eV too low (28%), and its 0/−1 levels 0.13 eV too high (12%). On SiC those of a C adatom over a second-layer C, which may not be the measured centre, were 2.01 eV too high (62%). Against 46 measured levels of main-group defects in bulk crystals, placed in the middle of such stacks' channels, HSE06 gave a value for 43, and was 0.13 eV off on average (7% of the gap). That missed our marks, but beat predicting no change between like cases. Against 24 measured levels of transition metals placed likewise, HSE06 was 0.18 eV off on average (13% of the gap). That passed our check. Against 9 measured levels in insulators, which are less surely assigned, HSE06 gave a value for 7, and was 0.54 eV off on average (8% of the insulator's calculated gap), mostly too low. That missed our marks, but beat predicting no change between like cases. Against 36 measured valence offsets at insulators, HSE06 was 0.73 eV off on average (36% of their size), mostly too low. That missed our marks, but beat predicting no change between like cases. HSE06's isotropic hyperfine couplings were a median of 22% from 9 measured ones. That missed our marks, but beat predicting no change between like cases. This stack's HSE06 barrier for holes from amorphous Si₃N₄ into amorphous SiO₂, as a mean over its interfaces, is 0.28 eV (11%) under one laboratory's measurement. At the nitride's K centre (a dangling bond on Si with three N behind it), HSE06 had the neutral's spin on that Si, as measured, at 6 of 6 sites, and the measured negative U at 2 of 6 sites (with no value at 1). The mean of its two levels was 1.22 eV too low (27% of the gap). This is no independent check. A 4×4 k-mesh moved r²SCAN's formation energies of seven defects by up to 0.03 eV (about 1%) in a stack on Si that is 12 Å wide, and a Si vacancy's by 0.18 eV (about 5%) in one of 11 Å. The search for forms had one round unless the method says two, and it can miss a lower one, above all in a glass. After one round, a harder search put some charge over 0.1 eV lower in r²SCAN in 18 of 70 random defects, by 0.55 eV on average (19% of those formation energies) and up to 1.3. After two, a third round did so in 8 of 50 others, by 0.47 eV on average (23% of those formation energies) and up to 1.0. A state with fewer than two unpaired electrons had our DFT code's light search for lower electronic states, and its standard one lowered none of 180 such states. In 139 defects, VASP's r²SCAN levels on the same structures differed by 0.02 eV on average (0.8% of the first layer's HSE06 gap).", "notes": ["The defect may have further levels in its own layer's wider gap, since a charge whose orbital lies in the bands of amorphous Si₃N₄ can't be kept on it here."], "conventions": "Edges, levels and orbitals count from each functional's own valence edge of amorphous Si₃N₄, where that layer comes nearest to the defect. A formation energy has the Fermi level there, and exchanges atoms with N₂ molecules. Atoms keep their numbers in the clean stack. The near atoms' places count from the defect's centre, with z across the layers. Each is at its periodic image nearest that, so a bond may cross the cell's edge. An IAO charge is an atom's charge in our DFT code's intrinsic atomic orbitals. A distortion includes any shift of whole layers against each other, which so small a cell can exaggerate.", "band_edges_eV": {"HSE06": {"amorphous Si₃N₄": {"valence": 0.0, "conduction": 4.44}, "amorphous SiO₂": {"valence": -2.39, "conduction": 5.08}}, "HISS": {"amorphous Si₃N₄": {"valence": 0.0, "conduction": 5.27}, "amorphous SiO₂": {"valence": -2.6, "conduction": 5.94}}, "TASK": {"amorphous Si₃N₄": {"valence": 0.0, "conduction": 4.51}, "amorphous SiO₂": {"valence": -2.32, "conduction": 6.17}}, "r²SCAN": {"amorphous Si₃N₄": {"valence": 0.0, "conduction": 3.55}, "amorphous SiO₂": {"valence": -2.16, "conduction": 4.2}}}, "lowest held charges as the Fermi level rises through the gap of amorphous Si₃N₄": {"HSE06": ["0", "−1"], "HISS": ["0", "−1"], "TASK": ["0", "−1"], "r²SCAN": ["0", "−1"]}, "charge_transition_levels": [{"charges": "0/−1", "eV": {"HSE06": 2.63, "HISS": 3.23, "TASK": 1.98, "r²SCAN": 1.91}, "against amorphous Si₃N₄": {"in the gap": ["HSE06", "HISS", "TASK", "r²SCAN"]}, "in_HSE06": {"both_charges_can_be_the_lowest": true, "mass_weighted_distortion_angstrom_root_u": 4.0, "note": "The two charges differ in their bonds, so the distortion and any relaxation energy include that rebonding, which may have a barrier.", "from the edges of amorphous Si₃N₄, eV": {"over_valence": 2.63, "under_conduction": 1.82}, "from the edges of amorphous SiO₂, eV": {"over_valence": 5.02, "under_conduction": 2.46}, "at the fixed atoms of charge 0": {"vertical_level_eV": 4.12, "relaxation_energy_eV": 1.49}, "at the fixed atoms of charge −1": {"vertical_level_eV": 0.72, "relaxation_energy_eV": 1.91}, "eV in a cell of twice the area": 2.66}}], "charge_states": [{"charge": "0", "formation_energy_eV": {"HSE06": 3.94, "HISS": 3.89, "r²SCAN": 3.86}, "in_HSE06": {"net_spin_moment_mu_B": 1, "atoms": [{"atom": "N265", "bonds_angstrom": {"O230": 1.352, "Si133": 1.747}, "bond_angles_degrees": [115.3], "iao_charge": -0.42}, {"atom": "Si133", "bonds_angstrom": {"O197": 1.619, "O247": 1.624, "O240": 1.625, "N265": 1.747}, "bond_angles_degrees": [100.0, 107.7, 110.1, 110.6, 113.6, 114.8], "iao_charge": 1.77, "iao_charge_in_the_clean_stack": 1.84}, {"atom": "O230", "bonds_angstrom": {"N265": 1.352, "Si184": 1.674}, "bond_angles_degrees": [102.6], "iao_charge": -0.47, "iao_charge_in_the_clean_stack": -0.91}], "new_bonds_angstrom": {"Si133–N265": 1.75, "O230–N265": 1.35}, "broken_bonds_angstrom": {"Si133–O230": 2.63}, "largest_move_of_a_host_atom_angstrom": {"within 5 Å": 0.69, "beyond": 0.33}, "hirshfeld_spins": {"N265": 0.64, "O230": 0.22}, "hyperfine_couplings_MHz": [{"atom": "N265", "isotope": "N-14", "isotropic": 29.2, "principal_values": [-9.8, -7.9, 105.3]}, {"atom": "O230", "isotope": "O-17", "isotropic": -23.4, "principal_values": [-103.7, 16.0, 17.5]}, {"atom": "Si133", "isotope": "Si-29", "isotropic": 32.9, "principal_values": [28.2, 34.5, 36.1]}, {"atom": "O206", "isotope": "O-17", "isotropic": -5.6, "principal_values": [-8.4, -4.2, -4.1]}], "localised_orbitals": [{"eV": -1.07, "spin": "up", "filling": 1.0, "share_on_the_near_atoms": 0.88, "largest_shares": {"N265": 0.5, "O230": 0.22}}, {"eV": -0.69, "spin": "up", "filling": 1.0, "share_on_the_near_atoms": 0.98, "largest_shares": {"N265": 0.54, "O230": 0.31}}, {"eV": -0.67, "spin": "down", "filling": 1.0, "share_on_the_near_atoms": 0.96, "largest_shares": {"N265": 0.57, "O230": 0.23}}, {"eV": 3.25, "spin": "down", "filling": 0.0, "share_on_the_near_atoms": 0.98, "largest_shares": {"N265": 0.62, "O230": 0.2}}], "included_correction_for_periodic_images_eV": 0.0, "near_atoms_angstrom": {"N265": [0.0, 0.0, 0.0], "O230": [0.55, 1.15, -0.46], "Si133": [0.78, -0.69, 1.4], "Si184": [-0.63, 1.72, -1.5], "O240": [-0.37, -1.73, 1.89], "O247": [1.16, 0.47, 2.48], "O197": [2.14, -1.5, 1.05], "O252": [-1.03, 0.6, -2.6], "O233": [-2.0, 2.04, -0.69], "O206": [-2.33, 0.95, 1.66], "O257": [-1.16, -2.89, -0.35], "Si145": [-3.01, 1.1, 0.18], "O222": [-3.4, -0.2, -0.7], "Si116": [-0.99, -3.09, 1.25], "O217": [0.14, 2.97, -2.18], "O212": [1.26, -0.14, -3.51], "O214": [-2.43, -1.84, -2.42]}}, "change of HSE06's formation energy in a cell of twice the area, eV": -0.05, "higher_forms_without_the_electronic_search": {"r²SCAN": [{"eV_higher": 0.03, "net_spin_moment_mu_B": 1, "new_bonds_angstrom": {"Si184–N265": 1.76, "O230–N265": 1.38}, "broken_bonds_angstrom": {"Si184–O230": 2.47}}, {"eV_higher": 0.11, "net_spin_moment_mu_B": 1, "new_bonds_angstrom": {"Si133–N265": 1.76, "O230–N265": 1.38}, "broken_bonds_angstrom": {"Si133–O230": 2.51}}, {"eV_higher": 0.26, "net_spin_moment_mu_B": 1, "new_bonds_angstrom": {"Si133–N265": 1.8, "Si184–N265": 1.8, "O230–N265": 1.33}, "broken_bonds_angstrom": {"Si133–O230": 2.53, "Si184–O230": 2.51}}, {"eV_higher": 0.37, "net_spin_moment_mu_B": 1, "new_bonds_angstrom": {"Si133–N265": 1.76, "O240–N265": 1.37}, "broken_bonds_angstrom": {"Si133–O240": 2.62}}, {"eV_higher": 0.47, "net_spin_moment_mu_B": 1, "new_bonds_angstrom": {"Si155–N265": 1.75, "O257–N265": 1.4}, "broken_bonds_angstrom": {"Si155–O257": 2.34}}]}}, {"charge": "−1", "formation_energy_eV": {"HSE06": 6.56, "HISS": 7.12, "r²SCAN": 5.78}, "in_HSE06": {"net_spin_moment_mu_B": 0, "atoms": [{"atom": "N265", "bonds_angstrom": {"O230": 1.529, "Si133": 1.659, "Si184": 1.849}, "bond_angles_degrees": [57.1, 109.2, 159.8], "iao_charge": -0.78}, {"atom": "Si133", "bonds_angstrom": {"O197": 1.648, "O240": 1.65, "O247": 1.658, "N265": 1.659}, "bond_angles_degrees": [101.6, 106.5, 107.0, 110.8, 114.7, 116.0], "iao_charge": 1.74, "iao_charge_in_the_clean_stack": 1.84}, {"atom": "O230", "bonds_angstrom": {"N265": 1.529, "Si184": 1.64}, "bond_angles_degrees": [71.3], "iao_charge": -0.62, "iao_charge_in_the_clean_stack": -0.91}], "new_bonds_angstrom": {"Si133–N265": 1.66, "Si184–N265": 1.85, "O230–N265": 1.53}, "broken_bonds_angstrom": {"Si133–O230": 2.6}, "largest_move_of_a_host_atom_angstrom": {"within 5 Å": 1.06, "beyond": 0.48}, "localised_orbitals": [{"eV": -0.13, "spin": "both", "filling": 1.0, "share_on_the_near_atoms": 0.96, "largest_shares": {"N265": 0.38, "O230": 0.31}}, {"eV": 1.89, "spin": "both", "filling": 1.0, "share_on_the_near_atoms": 0.99, "largest_shares": {"N265": 0.57, "O230": 0.28}}], "included_correction_for_periodic_images_eV": 0.21, "near_atoms_angstrom": {"N265": [0.08, 0.17, -0.12], "Si133": [0.69, -0.58, 1.23], "O230": [1.01, 1.31, -0.53], "Si184": [-0.44, 1.52, -1.27], "O240": [-0.46, -1.64, 1.75], "O197": [2.07, -1.44, 1.01], "O247": [1.13, 0.46, 2.45], "O252": [-0.97, 0.58, -2.54], "O233": [-1.88, 2.02, -0.6], "O206": [-2.39, 0.93, 1.72], "Si145": [-2.96, 1.12, 0.2], "O257": [-1.24, -2.97, -0.38], "Si116": [-1.03, -3.05, 1.21], "O222": [-3.37, -0.19, -0.68], "O217": [0.06, 2.91, -2.14], "O212": [1.3, -0.19, -3.52], "O214": [-2.41, -1.81, -2.44]}}, "change of HSE06's formation energy in a cell of twice the area, eV": -0.01, "higher_forms_without_the_electronic_search": {"r²SCAN": [{"eV_higher": 0.05, "net_spin_moment_mu_B": 0, "new_bonds_angstrom": {"Si133–N265": 1.82, "Si184–N265": 1.67, "O230–N265": 1.57}, "broken_bonds_angstrom": {"Si184–O230": 2.63}}, {"eV_higher": 0.2, "net_spin_moment_mu_B": 0, "new_bonds_angstrom": {"Si116–N265": 1.66, "Si155–N265": 1.77, "O257–N265": 1.59}, "broken_bonds_angstrom": {"Si116–O257": 2.53}}, {"eV_higher": 0.25, "net_spin_moment_mu_B": 0, "new_bonds_angstrom": {"Si133–N265": 1.72, "Si145–N265": 2.0, "O240–N265": 1.49}, "broken_bonds_angstrom": {"Si133–O240": 2.61}}, {"eV_higher": 0.36, "net_spin_moment_mu_B": 0, "new_bonds_angstrom": {"Si116–N265": 1.86, "Si155–N265": 1.67, "O257–N265": 1.62}, "broken_bonds_angstrom": {"Si155–O257": 2.29}}, {"eV_higher": 0.55, "net_spin_moment_mu_B": 0, "new_bonds_angstrom": {"Si133–N265": 1.75, "Si154–O230": 1.89, "Si184–N265": 1.75, "O230–N265": 1.5}, "broken_bonds_angstrom": {"Si133–O230": 2.73, "Si184–O230": 2.69}}, {"eV_higher": 0.61, "net_spin_moment_mu_B": 0, "new_bonds_angstrom": {"Si133–N265": 1.66, "O230–N265": 1.56}, "broken_bonds_angstrom": {"Si133–O230": 2.38}}]}}], "to_add_to_HSE06's_formation_energies_eV": {"with N from amorphous Si₃N₄ that is in equilibrium with the element Si": 1.57}, "charges_tried_and_not_held": {"HSE06": {"+1": "the charge or a change of bonds went elsewhere in the stack"}, "r²SCAN": {"+3": "a hole lay in the stack's own filled states, wholly or in part", "+2": "a hole lay in the stack's own filled states, wholly or in part", "+1": "a hole lay in the stack's own filled states, wholly or in part", "−3": "the charge or a change of bonds went elsewhere in the stack"}}, "agreement_of_the_functionals": {"formation_energies_of_one_sign": "2 of 2"}, "run_times": ["r²SCAN relaxation in our DFT code (264 atoms): 37 s on 16 vCPUs (AMD EPYC).", "search of the defect's forms with the learned potential PET-MAD, 2 runs (265 atoms): 409 to 439 s each on 16 vCPUs (AMD EPYC, Intel Xeon).", "r²SCAN single point with a search for lower states in our DFT code (264 atoms): 89 s on 16 vCPUs (AMD EPYC).", "r²SCAN rough single points on the proposed forms in our DFT code, 8 runs (265 atoms): 110 to 257 s each on 16 vCPUs (AMD EPYC 9755, Intel Xeon 6975P-C, Intel Xeon Platinum 8259CL).", "r²SCAN relaxation in our DFT code, 40 runs (264 to 265 atoms): 11 to 27 s each on one H100.", "relaxations with a learned potential, and not DFT, 5 runs (265 atoms): 9 to 22 s each on one shared H100.", "r²SCAN single point with a search for lower states in our DFT code, 5 runs (265 atoms): 12 to 39 s each on one H100.", "HSE06 relaxation in our DFT code (264 atoms): 22 s on one H200.", "HSE06 single point with a search for lower states in our DFT code (264 atoms): 29 s on one H200.", "HSE06 relaxation in our DFT code, 5 runs (265 to 529 atoms): 18 to 69 s each on one H100.", "HSE06 single point with a search for lower states in our DFT code, 4 runs (265 atoms): 30 to 134 s each on one H100.", "HISS single point with a search for lower states in our DFT code, 2 runs (265 atoms): 44 to 46 s each on one H100.", "HISS single point with a search for lower states in our DFT code (264 atoms): 62 s on one H200.", "TASK single point with a search for lower states in our DFT code, 2 runs (265 atoms): 12 to 13 s each on one H100.", "TASK single point with a search for lower states in our DFT code (264 atoms): 92 s on 16 vCPUs (AMD EPYC).", "HSE06 relaxation in our DFT code (528 atoms): 490 s on 60 vCPUs (Intel Xeon)."]}